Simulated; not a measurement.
{"formula": "Li2Mg3Au2Cd", "space_group": "P-4m2", "property": "relaxed structure and formation energy", "method": {"name": "r²SCAN", "program": "our DFT code", "known_error": "On alloys and other crystals with few anions or none in our tests, it missed measured formation enthalpies by 0.05 eV per atom and volumes by 1.5% on average. Its competing phases and elements may have used any of our builds. Put on one zero, their energies agreed within 0.13 meV per atom in nine of ten, but about one magnetic run in fifty ended in another state."}, "notes": ["A learned potential took the relaxation's first steps, and DFT finished it. No distortion of lower symmetry was looked for, except any that an order of spins or orbitals brings, so the crystal may be unstable against one.", "The values with spin–orbit coupling rest on a further run, with no atom moved. All the others leave it out. In our tests on six compounds, our DFT code and VASP differed by 0.01 eV per atom on average in the coupling's effect on the formation energy.", "The hull is built from a list of measured and predicted phases of these elements, in the same method. Most of those were relaxed by a learned potential and then loosely by DFT, which in a few left the potential's cell as it was.", "In our tests the cohesive energies of 22 transition metals missed by 0.4 eV per atom on average, and a compound carries its elements' errors in proportion.", "The states at the Fermi level are averaged over about 0.1 eV.", "A label such as Mg1 counts that element's sites, in the structure's order.", "The formation energy is relative to bcc Li, hcp Mg, fcc Au and hcp Cd.", "Our list of phases has no other structure of this formula, so none was compared."], "structure": {"cell": {"a": 4.621, "c": 6.55}, "sites": [["Li", "2g", 0, 0.5, 0.2551], ["Mg", "1a", 0, 0, 0], ["Mg", "1b", 0.5, 0.5, 0], ["Mg", "1c", 0.5, 0.5, 0.5], ["Au", "2g", 0, 0.5, 0.7597], ["Cd", "1d", 0, 0, 0.5]], "relaxed_in": "r²SCAN", "before_relaxation": {"source": "a calculated one from the Open Quantum Materials Database", "space_group": "P-4m2", "cell": {"a": 4.637, "c": 6.563}, "sites": [["Li", "2g", 0, 0.5, 0.2565], ["Mg", "1a", 0, 0, 0], ["Mg", "1b", 0.5, 0.5, 0], ["Mg", "1c", 0.5, 0.5, 0.5], ["Au", "2g", 0, 0.5, 0.7626], ["Cd", "1d", 0, 0, 0.5]]}}, "values": {"formation_energy_eV_per_atom": -0.471, "energy_above_hull_meV_per_atom": 0, "cohesive_energy_eV_per_atom": 2.5, "band_gap_eV": 0.0, "states_at_fermi_level_per_eV_per_atom": 0.3, "unenhanced_sommerfeld_coefficient_mJ_per_K2_per_mol_of_atoms": 0.7, "density_g_per_cm3": 7.04, "volume_Å3_per_atom": 17.48, "magnetic_order": "none", "formation_energy_with_spin_orbit_eV_per_atom": -0.486, "band_gap_with_spin_orbit_eV": 0.0, "states_at_fermi_level_with_spin_orbit_per_eV_per_atom": 0.3, "dimensions_of_bonding": 3, "is_polar": false, "nearest_neighbours_Å": {"Mg–Au": 2.8, "Li–Cd": 2.81, "Li–Mg": 2.81}, "neighbours": {"Li": "6 Mg (2 at 2.81 and 4 at 2.85 Å), 2 Cd at 2.81 Å and 6 Au (1 at 3.24, 4 at 3.27 and 1 at 3.31 Å)", "Mg1": "4 Au at 2.80 Å, 4 Li at 2.85 Å, 4 Mg at 3.27 Å and 2 Cd at 3.27 Å", "Mg2": "4 Au at 2.80 Å, 4 Li at 2.85 Å and 6 Mg at 3.27 Å", "Mg3": "4 Li at 2.81 Å, 4 Au at 2.87 Å, 4 Cd at 3.27 Å and 2 Mg at 3.27 Å", "Au": "6 Mg (4 at 2.80 and 2 at 2.87 Å), 2 Cd at 2.87 Å and 6 Li (1 at 3.24, 4 at 3.27 and 1 at 3.31 Å)", "Cd": "4 Li at 2.81 Å, 4 Au at 2.87 Å and 6 Mg at 3.27 Å"}, "lowest_mixture_of_other_formulas": [{"formula": "LiMg2Au", "space_group": "Fm-3m", "share_of_atoms": 0.5, "formation_energy_eV_per_atom": -0.49, "structure_is_from": "the Materials Project"}, {"formula": "LiMgAuCd", "space_group": "F-43m", "share_of_atoms": 0.5, "formation_energy_eV_per_atom": -0.445, "structure_is_from": "OQMD"}], "energy_above_that_mixture_meV_per_atom": -4}, "notes_on_the_results": {"notes": ["The relaxed crystal is itself among the listed phases, one from OQMD.", "No lower state came from starting with parallel spins."]}, "run_times": {"relaxation_and_ground_state": ["The learned potential PET-MAD, first guess at the structure, which DFT may not use (8 atoms): 10 s on 4 vCPUs (AMD EPYC).", "Our DFT code, r²SCAN single point, 5 runs (8 atoms): from 11 s (256 k-points, light settings) to 27 s (640 k-points) on 4 vCPUs (Intel Xeon), summing to 89 s.", "Our DFT code, r²SCAN relaxation (8 atoms, 256 k-points, 4 steps): 20 s on 4 vCPUs (Intel Xeon).", "Our DFT code, r²SCAN single point with band energies (8 atoms, 288 k-points, bands at 157 k-points): 17 s on 4 vCPUs (Intel Xeon).", "Our DFT code, r²SCAN single point with density of states (8 atoms, 245 k-points, 1,960-point k-mesh for the density of states): 22 s on 4 vCPUs (Intel Xeon).", "Our DFT code, r²SCAN+SOC single point with density of states (8 atoms, 245 k-points, 1,960-point k-mesh for the density of states): 15 s on 16 vCPUs (AMD EPYC).", "Together these used 15 vCPU-minutes."]}}